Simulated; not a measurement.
{"formula": "Y2MnIr3Ge4", "space_group": "P-4m2", "property": "Mössbauer parameters", "of": {"nucleus": "193Ir"}, "method": {"name": "r²SCAN", "program": "dft", "known_error": "These runs use the DFT code's usual PAW data, as the ground state did."}, "notes": ["The hyperfine field rests on the calculated magnetic order, leaves out its orbital and dipolar parts, which can be as large, and isn't given as a value. It has hardly been tested at this nucleus, and may be several times off.", "Spin–orbit coupling is left out, which can move the gradients at and beside Ir. In our tests it moved some heavy elements' by next to nothing, and Bi's in Bi₂Se₃ by over half.", "The gradients are those of the magnetic state, whose order, uneven filling of the orbitals or slight distortion can give a site a gradient or an asymmetry that the structure's symmetry forbids.", "A range runs over a site's atoms, which the magnetic state makes differ.", "The remaining notes are on the crystal's structure and ground state.", "r²SCAN can give a metal moments that are too large, or that the real one lacks, and can choose the wrong order."], "caution": "Some of these results are doubtful; see the notes after them.", "structure": {"cell": {"a": 4.137, "c": 10.442}, "sites": [["Y", "2g", 0, 0.5, 0.2542], ["Mn", "1a", 0, 0, 0], ["Ir", "1b", 0.5, 0.5, 0], ["Ir", "2g", 0, 0.5, 0.6277], ["Ge", "1c", 0.5, 0.5, 0.5], ["Ge", "1d", 0, 0, 0.5], ["Ge", "2g", 0, 0.5, 0.8601]], "relaxed_in": "r²SCAN", "starting_structure": "a calculated one from the Alexandria database"}, "values": {"sites": {"Ir1": {"isomer_shift_mm_per_s": -0.29, "quadrupole_splitting_mm_per_s": 0.44, "Vzz_1e21_V_per_m2": 2.7, "asymmetry": 0.57, "Vzz_axis": "along c", "contact_hyperfine_field_T": null}, "Ir2": {"isomer_shift_mm_per_s": 0.82, "quadrupole_splitting_mm_per_s": {"from": -0.52, "to": -0.45}, "Vzz_1e21_V_per_m2": {"from": -3.39, "to": -2.88}, "asymmetry": {"from": 0.09, "to": 0.32}, "Vzz_axis": "along c (towards a neighbouring Ge)", "contact_hyperfine_field_T": null}}, "mean_isomer_shift_mm_per_s": 0.45}, "ground_state": {"method": "r²SCAN", "program": "dft", "energy_above_hull_meV_per_atom": 43, "magnetic_order": "antiferromagnetic"}, "notes_on_the_results": {"notes": ["The parameters are for atoms at rest. Velocities are for the γ ray of 73 keV. The splitting has the sign of eQVzz, for the ground level's tabulated quadrupole moment Q of +751 mb (Stone, IAEA, INDC(NDS)-0833, 2021). A site's number counts its element's sites in the structure's order.", "At Ir1 the calculation gives a contact hyperfine field of zero.", "At Ir2, a coarser mesh of k-points changes the quadrupole splitting by 0.04 mm/s.", "At Ir2 the calculation gives a contact hyperfine field of size 0.0 to 2.9 T.", "By Löwdin's projections in the DFT code, Ir1's d orbitals hold 8.12 electrons, and dxy + dx²−y² − (dxz + dyz)/2 − dz² is +0.01, with z along the axis of Vzz; Ir2's d orbitals hold 8.16 electrons, and dxy + dx²−y² − (dxz + dyz)/2 − dz² is −0.03, with z along the axis of Vzz. These counts move charge from anions to cations, so they compare only between sites with like neighbours, and to about 0.03 electron. A positive imbalance makes Vzz more positive, but uneven p orbitals, which aren't counted, often outweigh it.", "The isomer shift is against Ir metal, from the density at the nucleus by a straight line that is fitted to the measured shifts of 7 sites. So few sites make the known error itself unsure, and five of them are complex ions, which we calculated in salts of our own choice."]}, "run_times": {"this_property": ["r²SCAN single point with electric field gradients (20 atoms, 540 k-points, spin-polarised): 2.5 min on 16 vCPUs (Intel Xeon).", "r²SCAN single point with electric field gradients on a coarser k-mesh as a check (20 atoms, 240 k-points, spin-polarised): 2.8 min on 16 vCPUs (Intel Xeon).", "r²SCAN single point (20 atoms, 240 k-points, spin-polarised): 2.4 min on 16 vCPUs (AMD EPYC).", "Together these used 2.0 vCPU-hours."]}}